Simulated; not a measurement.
{"formula": "BiFeO3", "space_group": "Pnma", "property": "quasiparticle band gap", "method": {"name": "G₀W₀ from r²SCAN, without phonons or spin–orbit coupling", "program": "VASP 6.6.1", "known_error": "In our tests on 16 magnetic insulators of 3d metals, G₀W₀ from r²SCAN missed the measured gap, mostly an optical one, by 0.35 eV on average and by 1.1 at worst, and was usually too narrow."}, "notes": ["The d orbitals of Fe are filled as in the ground state, but neither r²SCAN nor G₀W₀ has a U.", "Spin–orbit coupling on Bi can narrow the gap by tenths of an eV or more where its p or d states form a band edge, above all a degenerate one.", "VASP gives the quasiparticle levels, in the ground state's magnetic order, and our own scripts extrapolate them in k-points and basis and interpolate them between k-points.", "Coordinates of k are in the reciprocal axes of the conventional cell.", "The remaining notes are on the crystal's structure and ground state.", "A real form can lie above another if it is made at high pressure or temperature. DFT can also misrank two forms, as r²SCAN puts rutile above anatase, and hcp Co above bcc.", "r²SCAN+U can choose the wrong magnetic order, or give one to a crystal that really has none."], "structure": {"cell": {"a": 5.664, "b": 7.81, "c": 5.436}, "sites": [["Bi", "4c", 0.0484, 0.25, 0.4916], ["Fe", "4a", 0, 0, 0], ["O", "4c", 0.4719, 0.25, 0.5961], ["O", "8d", 0.1989, 0.5461, 0.6945]], "relaxed_in": "r²SCAN+U (U = 2.5 eV on Fe)", "starting_structure": "a calculated one from the Materials Project"}, "values": {"band_gap_eV": 2.46, "gap_type": "direct", "valence_top_at": "zone-boundary point k = (0, 0.5, 0.5)", "conduction_bottom_at": "zone-boundary point k = (0, 0.5, 0.5)", "least_direct_gap_eV": 2.46, "numerical_error_eV": 0.2, "band_gap_with_spin_orbit_eV": null, "band_gap_in_r²SCAN_eV": 1.56, "quasiparticle_weight_at_valence_top": 0.7, "quasiparticle_weight_at_conduction_bottom": 0.64}, "ground_state": {"method": "r²SCAN+U", "program": "our DFT code", "energy_above_hull_meV_per_atom": 23, "band_gap_eV": 2.21, "band_gap_with_spin_orbit_eV": 2.06, "magnetic_order": "antiferromagnetic"}, "notes_on_the_results": {"notes": ["In r²SCAN+U the valence-band top lies elsewhere, at a point near k = (0.39, 0, 0.09).", "By their charge within the atoms' spheres, the states at the top are 55% O p and 25% Fe d, and those at the bottom 78% Fe d. In these runs r²SCAN's own gap is 1.56 eV, and these two states lie 1.62 eV apart in it. The electrons' permittivity ε∞, in the RPA on r²SCAN's orbitals, is 8.5 on the finest mesh, and 7.4 on the one before. The quasiparticles' weights Z are 0.70 at the top and 0.64 at the bottom.", "Convergence: meshes of 2 and 8 k-points, with the screening and the empty bands cut off at 100 eV, put the two edge states 2.75 eV apart. Extrapolating the mesh changes that by 0.00 eV, and extrapolating the basis by −0.29 eV. These steps are numerical, and only their sum is G₀W₀'s gap. The basis's effect was found on a coarse mesh, with cutoffs of up to 350 eV, and carried to these states by a fit on their orbitals. The gap's numerical error is about ±0.20 eV, mostly from the basis.", "With spin–orbit coupling and the spins along c, the gap is 2.31 eV. The shifts are those of like states in self-consistent r²SCAN+U, at the edges' k-points and others near them in energy. That run has a U of 4 eV, starts from the collinear filling of the d orbitals, and tries no other. These values with the coupling are unsure, since on Bi the coupling may be strong enough to reorder a shell or to bring another level to the gap, which such shifts would miss.", "The remaining notes are on the crystal's structure and ground state.", "Another structure of this formula, a measured one (COD 2102909) in space group R3c, lies 19 meV per atom below the crystal."]}, "run_times": {"this_property": ["VASP, G₀W₀@r²SCAN quasiparticle energies with ground states in r²SCAN+U and r²SCAN (20 atoms, 2 k-points, 656 bands, 100 eV screening cutoff, spin-polarised): 4.5 min on 16 vCPUs (AMD EPYC).", "VASP, G₀W₀@r²SCAN quasiparticle energies with ground states in r²SCAN+U and r²SCAN, 3 runs (20 atoms, spin-polarised): from 24 min (2×2×2 k-mesh, 672 bands, 100 eV screening cutoff) to 95 min (2 k-points, 3,680 bands, 350 eV screening cutoff) on 32 vCPUs, summing to 2.6 h.", "VASP, r²SCAN+U band energies with and without spin–orbit coupling, including ground states in r²SCAN+U and r²SCAN (20 atoms, 2 k-points, spin-polarised): 18 min on 16 vCPUs (AMD EPYC).", "Together these used 90 vCPU-hours."]}}